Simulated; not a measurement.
{"formula": "Ba4ZnPu3O12", "space_group": "P-1", "property": "orbital make-up of the electronic states", "method": {"name": "r²SCAN+U (U = 1 eV on Pu), with Löwdin's projections of the states", "program": "dft", "known_error": "We haven't tested it with a U on an f shell, and without a U another choice of orbitals often changes a share by 10 to 60% of itself, and typically moves a centre by 0.1 eV, or by 0.3 for an early metal's d and 0.7 for a metal's p."}, "notes": ["The DFT code projects the states on free atoms' orbitals, made orthogonal by Löwdin's method, and our own script averages over energy, so counts and shares are approximate.", "A shell's centre is the mean energy of the middle 80% of its filled states, over all its element's atoms, and its marks are the means around their 10% and 90% points. Its count includes its share of the bonds, so a formally empty shell has one too.", "What a shell has below the lowest energy that is counted, as in the 2s bands of N, O and F, is left out, so its count can be short.", "In our tests against measurement (in arXiv:1505.05245 and arXiv:2007.11150), r²SCAN put the d states of Zn and Cd 1.6 to 3.2 eV too high.", "Energies are from the valence-band top, and states are counted down to −12 eV, or −17 for Ba 5p and Zn 3d. A shell may have gaps between its marks, so its centre is a mean and needn't be a level. Weight in a distant band can pull a mark far out, and the centre too.", "The U lowers the filled states of the shell that it acts on and raises the empty ones, so these figures depend on its size.", "In reality the 5f states of Pu are much changed by spin–orbit coupling and by correlation, which are left out, so their figures are only a rough guide.", "The shares of the highest filled and the lowest empty state are means over any states that are degenerate with them. Those within 0.3 eV can differ, since a flatter band nearby can outweigh that state.", "The rest of the states lies in shells that aren't named, such as most elements' outer s, or in no orbital, as between the atoms. Most metals' empty p shells aren't projected on, so their neighbours' counts and shares take in part of that weight.", "The empty d shell of Ba is projected on for the shares, and not for the counts.", "The d shells of Ba and Pu are wide enough to take in part of the neighbours' states, so their weight in the filled states can be too high.", "These states are calculated without spin–orbit coupling, which would split Ba 5p.", "The remaining notes are on the crystal's structure and ground state.", "The crystal's structure is within 0.1 Å of space group I4/m.", "r²SCAN+U can choose the wrong magnetic order, or give one to a crystal that really has none.", "With a U, an order of the f orbitals can distort a crystal far more than it really does."], "caution": "The crystal's structure or ground state is in some doubt; see the notes after the results.", "values": {"filled_shells": {"Ba 5p": {"electrons_per_atom": 5.9, "centre_eV": -11.93, "lower_mark_eV": -12.2, "upper_mark_eV": -11.2}, "Zn 3d": {"electrons_per_atom": 10.0, "centre_eV": -5.33, "lower_mark_eV": -5.6, "upper_mark_eV": -4.0}, "Pu 6d": {"electrons_per_atom": 1.6, "centre_eV": -3.73, "lower_mark_eV": -5.0, "upper_mark_eV": -2.3}, "Pu 5f": {"electrons_per_atom": 4.8, "centre_eV": -1.77, "lower_mark_eV": -3.6, "upper_mark_eV": -0.3}, "O 2p": {"electrons_per_atom": 4.9, "centre_eV": -2.76, "lower_mark_eV": -4.4, "upper_mark_eV": -1.3}}, "shares_within_0.3_eV_of_the_valence_band_top_percent": {"Pu 5f": 71, "O 2p": 24, "Ba 5d": 1, "Zn 3d": 1, "Pu 6d": 1, "the rest": 3}, "shares_within_0.3_eV_of_the_conduction_band_bottom_percent": {"Pu 5f": 94, "O 2p": 4, "Ba 5d": 1, "the rest": 1}, "shares_of_the_highest_filled_state_percent": {"Pu 5f": 63, "O 2p": 30, "Zn 3d": 2, "Ba 5d": 1, "the rest": 4}, "shares_of_the_lowest_empty_state_percent": {"Pu 5f": 94, "Ba 5d": 3, "O 2p": 2, "the rest": 1}, "other_spins_edge_below_the_valence_band_top_eV": 0.44, "other_spins_edge_above_the_conduction_band_bottom_eV": 0.02, "top_and_bottom_have_opposite_spins": false}, "structure": {"cell": {"a": 7.452, "b": 7.454, "c": 7.465, "alpha": 109.75, "beta": 109.38, "gamma": 109.21}, "sites": [["Ba", "1a", 0, 0, 0], ["Ba", "1e", 0.5, 0.5, 0], ["Ba", "1f", 0.5, 0, 0.5], ["Ba", "1g", 0, 0.5, 0.5], ["Zn", "1b", 0, 0, 0.5], ["Pu", "1c", 0, 0.5, 0], ["Pu", "1d", 0.5, 0, 0], ["Pu", "1h", 0.5, 0.5, 0.5], ["O", "2i", 0.0339, 0.2632, 0.7944], ["O", "2i", 0.2428, 0.2423, 0.4985], ["O", "2i", 0.2468, 0.5388, 0.2848], ["O", "2i", 0.2495, 0.7519, 0.0011], ["O", "2i", 0.2643, 0.965, 0.7289], ["O", "2i", 0.4576, 0.248, 0.2029]], "relaxed_in": "r²SCAN+U (U = 1 eV on Pu)", "starting_structure": "a calculated one from the Alexandria database"}, "ground_state": {"method": "r²SCAN+U", "program": "dft", "energy_above_hull_meV_per_atom": 22, "magnetic_order": "ferrimagnetic"}, "notes_on_the_results": {"notes": ["The highest energy at which Ba 5p holds most of the states is −11.66 eV, and the next band begins 5.95 eV above that.", "The remaining notes are on the crystal's structure and ground state.", "The crystal's relaxation began in space group Im-3m with 20 atoms in the primitive cell, and didn't keep that symmetry.", "The ground state's moments on plutonium are the spins alone, without the orbital moments that spin–orbit coupling brings. The real moments on plutonium, and their order, may be quite different, or they may vanish.", "The electrons with a U may settle in several states, and this is the lowest that a search found in this cell."]}, "run_times": {"this_property": ["r²SCAN+U single point with density of states, 2 runs (20 atoms, 4×4×4 k-mesh, 9×9×9 k-mesh for the density of states, spin-polarised): 4.4 to 7.0 min each on 16 vCPUs (Intel Xeon).", "Of these, the runs added for the analysis of the shells (methods run: r²SCAN+U) used 1.9 vCPU-hours.", "Of these, the runs added for the analysis of the band edges (methods run: r²SCAN+U) used 70 vCPU-minutes.", "A calculation may also rest on runs that weren't added for it."]}}